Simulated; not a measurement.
{"title": "Diffusion of K through Ag, by vacancies", "series": ["Guests in Ag, on the host's site", "K in elemental metals, on the host's site"], "method": "Plane-wave PAW DFT in our DFT code, in a neutral periodic cell of the ideal crystal, of fixed size, at 0 K, with no zero-point energy or spin–orbit coupling. The learned potential PET-MAD-S 1.6 proposed starting structures, and gives none of the values. r²SCAN relaxed them with quicker settings: a 2×2×2 k-mesh, a smearing of 0.2 eV, coarser grids, larger cores for a host's late metals, and plane waves that fade out around 390 eV. r²SCAN's energies are single points at those structures, on a 6×6×6 mesh (interpolated from a coarser one) with that cutoff at 450 eV and a search for lower electronic and magnetic states, and are extrapolated from a smearing of 0.1 eV to none. PBEsol, RPBE and optB86b-vdW gave single points on the coarse mesh, with spin only where r²SCAN has moments and with those structures stretched to each one's own lattice, and take r²SCAN's correction for the mesh.", "search": "The potential found 4 forms and tried 31 paths between them. r²SCAN then made 5 relaxations, screened the saddles that could matter by single points, and made 3 climbing-image elastic bands, from bent starts. No saddle's vibrations were calculated. The search allows one vacancy, within 5.3 Å of the guest, and at most one host atom on a wrong site, so it leaves out clusters of vacancies. This is diffusion through the perfect lattice, while in a real film grain boundaries are often much faster.", "definitions": "The migration barrier is the highest saddle of the lowest path found on which the guest can travel without end, over the defect's lowest form. The pair has to travel as a whole, so the vacancy must also get round the guest, or leave it and come back. A binding energy is positive where the two attract. The activation energies are the highest saddle over the lone guest on its site, with and without the cost of making the vacancy, and hold at low temperature while few guests are paired. But where a vacancy costs less than the binding energy, most guests on these sites are paired in equilibrium, so the one with equilibrium vacancies counts from the pair, and equals the migration barrier. Clusters aren't allowed for. A guest that prefers another sort of site has to pay that difference too. A removed host atom joins the host. A relaxation volume is by how much the defect would swell a free crystal, and directions are on the conventional cell's three axes.", "known_errors": "Against measurements, the main method's activation energies were 7% off on average (0.23 eV, and at worst 32% too low, for Pt in Pt) for self-diffusion in 9 metals, and 6% off on average (0.22 eV, and at worst 17% too high, for Al in Zr) for 14 solutes in Ni, W, Ti and Zr. Differences between guests in one host were off by 0.28 eV, which is 74% of their mean size, and 10 of the 11 over 0.3 eV had the right sign. That misses our mark for the differences. The barrier wasn't checked apart from the other terms. In tests, a final mesh 1.6 times as dense moved 9 barriers by 0.01 eV on average (0.4% of their size, and 0.03 eV at most), and 21 vacancies' formation energies by 0.03 eV on average (1.4% of their size, and 0.13 eV at most). Cells of twice the size moved 14 barriers by 0.09 eV on average (3.0% of their size, and 0.39 eV at most), and 12 vacancies' formation energies by 0.07 eV on average (2.3% of their size, and 0.29 eV at most). VASP in our DFT code's place moved 7 barriers by 0.01 eV on average (0.3% of their size, and 0.02 eV at most), and 4 vacancies' formation energies by 0.01 eV on average (0.3% of their size, and 0.02 eV at most). The search can miss a lower path or form. Of 53 routes that a test searched again, twice as hard and with other potentials, 4 ended with a saddle or a resting form over 0.1 eV lower, and 2 with one that much higher, by up to 23% of the barrier. Binding energies are less sure in proportion. The denser mesh moved 7 of them by 0.03 eV on average (9% of their size, and 0.06 eV at most), and the larger cells moved 10 by 0.04 eV (10%, and 0.14 eV at most).", "host": {"name": "Ag", "structure": "face-centred cubic", "space_group": "Fm-3m (225)", "r²SCAN lattice constants, Å": [4.105, 4.105, 4.105], "r²SCAN bulk modulus, GPa": 104, "supercell": "108 sites, at least 12.31 Å from their images"}, "values": {"migration barrier, eV": {"r²SCAN": 0.65, "PBEsol": 0.75, "RPBE": 0.57, "optB86b-vdW": 0.67}, "vacancy's formation energy, eV": {"r²SCAN": 0.84, "PBEsol": 0.99, "RPBE": 0.64, "optB86b-vdW": 0.95}, "activation energy with equilibrium vacancies, eV": {"r²SCAN": 1.05, "PBEsol": 1.29, "RPBE": 0.8, "optB86b-vdW": 1.2}, "binding energy of the lowest pair, eV": {"r²SCAN": 0.45, "PBEsol": 0.45, "RPBE": 0.41, "optB86b-vdW": 0.41}, "activation energy at a fixed concentration of vacancies, eV": {"r²SCAN": 0.21, "PBEsol": 0.3, "RPBE": 0.17, "optB86b-vdW": 0.26}, "r²SCAN binding energy of a pair 5.03 Å apart, partly with the quicker settings, eV": 0.02, "the path's highest hop that moves the guest": {"in which": "the guest moves 1.4 Å", "its top over the lowest pair, eV": {"r²SCAN": 0.02, "PBEsol": 0.04, "RPBE": 0.02, "optB86b-vdW": 0.04}}, "directions": "That barrier is for travel in all three dimensions.", "agreement": "r²SCAN, PBEsol, RPBE and optB86b-vdW put the migration barrier from 0.57 to 0.75 eV, a spread of 28% of r²SCAN's value."}, "rates": {"about": "Each is log₁₀ of a rate in s⁻¹, as ν exp(−E/kT) with that functional's energy. ν is 2 THz, the frequency in a sine-shaped well of the limiting hop's r²SCAN height, length and mass. That leaves out the entropy and the number of equivalent hops, which can add two or more decades, and an error of 0.1 eV is 0.75 decades at 400 °C.", "one pair's passages over the highest saddle": {"100 °C": {"r²SCAN": 3.5, "PBEsol": 2.1, "RPBE": 4.5, "optB86b-vdW": 3.3}, "400 °C": {"r²SCAN": 7.4, "PBEsol": 6.7, "RPBE": 8.0, "optB86b-vdW": 7.3}, "800 °C": {"r²SCAN": 9.2, "PBEsol": 8.8, "RPBE": 9.6, "optB86b-vdW": 9.2}}, "one guest atom's, with equilibrium vacancies": {"100 °C": {"r²SCAN": -1.8, "PBEsol": -5.1, "RPBE": 1.4, "optB86b-vdW": -4.0}, "400 °C": {"r²SCAN": 4.5, "PBEsol": 2.6, "RPBE": 6.3, "optB86b-vdW": 3.3}, "800 °C": {"r²SCAN": 7.4, "PBEsol": 6.2, "RPBE": 8.5, "optB86b-vdW": 6.6}}}, "the lowest form, in r²SCAN": {"form": "The guest lies off the sites, 0.75 Å from the nearest. Empty sites: Ag (0.8 Å from the guest), Ag (2.2 Å from the guest).", "guest's nearest atoms' distances, Å": {"Ag": [2.9, 2.9, 2.9, 2.9, 3.09, 3.09, 3.34, 3.34, 3.34, 3.34, 3.56, 3.56, 3.58]}, "guest's Bader charge, e": 0.69, "guest's Bader volume, Å³": 16.6, "guest's moment, μB": 0.0, "relaxation volume, Å³": 10.2, "atoms around the guest (x y z from it, Å)": "Ag -1.66 0.62 2.29; Ag 0.62 -1.66 -2.29; Ag -1.66 0.62 -2.29; Ag 0.62 -1.66 2.29; Ag -1.59 2.65 0.00; Ag 2.65 -1.59 0.00; Ag 0.50 2.58 -2.06; Ag 0.50 2.58 2.06; Ag 2.58 0.50 -2.06; Ag 2.58 0.50 2.06"}, "the highest saddle, in r²SCAN": {"on a hop in which": "an atom of Ag moves 2.71 Å", "that atom's nearest atoms' distances, Å": {"Ag": [2.68, 2.69, 2.7, 2.72, 3.08, 3.14, 3.2, 3.26], "K": [3.31]}, "guest's nearest atoms' distances, Å": {"Ag": [2.94, 2.95, 2.95, 2.98, 3.04, 3.05, 3.15, 3.16, 3.16, 3.18, 3.27, 3.31, 3.79]}, "guest's Bader charge, e": 0.67, "guest's Bader volume, Å³": 15.7, "guest's moment, μB": 0.0, "relaxation volume, Å³": 12.6, "atoms around the guest (x y z from it, Å)": "Ag 2.21 -1.91 0.32; Ag -2.21 0.23 -1.93; Ag 2.22 0.30 -1.92; Ag -2.26 -1.90 0.44; Ag -0.02 2.39 -1.88; Ag 0.00 -1.85 2.43; Ag 2.10 0.26 2.34; Ag -2.10 2.35 0.22; Ag 2.09 2.36 0.22; Ag -2.11 0.27 2.37; Ag 0.00 2.33 2.29; Ag -0.91 -2.62 -1.81"}, "path": {"about": "Energies here are r²SCAN's with the quicker settings, over form A, which is the lowest with the final ones. These hops can be repeated without end, and each round advances the guest by 1.45 Å along [0 1 1] on average.", "forms": {"A": {"energy, eV": 0.0, "form": "The guest lies off the sites, 0.75 Å from the nearest. Empty sites: Ag (0.8 Å from the guest), Ag (2.2 Å from the guest)."}, "B": {"energy, eV": 0.42, "form": "The guest is on a site of Ag, 0.02 Å from its centre. Empty site: Ag (5.0 Å from the guest)."}}, "hops": [{"from": "A", "to": "B", "in which": "an atom of Ag moves 2.71 Å", "top, eV": 0.63}, {"from": "B", "to": "A", "in which": "an atom of Ag moves 2.71 Å", "top, eV": 0.63}, {"from": "A", "to": "A", "in which": "the guest moves 1.4 Å", "top, eV": 0.02}]}, "run_times": ["r²SCAN relaxation of the perfect supercell, in our DFT code (108 atoms): 87 s on 16 vCPUs (AMD EPYC).", "r²SCAN single points at the full cutoff, on the fine mesh with a search for lower electronic states, and on the coarse mesh, in our DFT code, 6 runs (107 to 108 atoms): 37 to 52 s each on one H100.", "single points in PBEsol, RPBE, optB86b-vdW, in our DFT code, 4 runs (107 to 108 atoms): 11 to 18 s each on one H100.", "relaxations of a reference crystal or molecule in each functional, in our DFT code, 4 runs (1 to 2 atoms): 7 to 16 s each on 8 vCPUs (AMD EPYC, Intel Xeon).", "a search for forms and paths with the learned potential PET-MAD-S 1.6, which only proposes structures (107 atoms): 296 s on 8 vCPUs (Intel Xeon).", "a stretch of the search for the lowest path, which is many r²SCAN relaxations and elastic bands, in our DFT code (107 atoms): 95 s on one H100.", "a search for single sites' forms with the learned potential PET-MAD-S 1.6, which only proposes structures, 2 runs (107 to 108 atoms): 57 to 145 s each on 4 vCPUs (AMD EPYC, Intel Xeon).", "r²SCAN relaxations of one site, in our DFT code, 2 runs (107 to 108 atoms): 76 to 117 s each on 8 vCPUs (AMD EPYC, AMD EPYC 9755)."]}